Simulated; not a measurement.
{"formula": "BaLaAgO3", "space_group": "P2_1/m", "property": "electronic permittivity and Born charges", "method": {"name": "HSE06 perturbation theory, with the ions held, on the structure from r²SCAN", "program": "dft", "known_error": "In our tests of HSE06 on 19 crystals without moments, the electronic permittivity was typically 2% from the measured one, and at worst 35% too low."}, "notes": ["The indices and the reflectance, at normal incidence, hold well below the gap and above the vibrations, and the polarisability is by Clausius and Mossotti's relation. A single permittivity is a mean over directions, and the single index and the reflectance follow from the mean electronic permittivity. The principal indices are listed lowest first, and the birefringence is their spread.", "Tensors have x along a and y in the plane of a and b, and a Born tensor is that of the atom at its site's listed position, with a row for each direction of the field. An element's sites are numbered in the structure's order.", "The structure's stability wasn't tested in HSE06.", "The remaining notes are on the crystal's structure and ground state.", "r²SCAN puts Cu's and Ag's filled d levels too high, so such a compound's gap is typically 0.8 to 1.5 eV too narrow, and can close."], "caution": "Some of these results are doubtful; see the notes after them.", "structure": {"cell": {"a": 7, "b": 3.85, "c": 9.408, "beta": 104.71}, "sites": [["Ag", "2e", 0.2066, 0.25, 0.0036], ["Ba", "2e", 0.4658, 0.25, 0.6853], ["La", "2e", 0.0314, 0.25, 0.3339], ["O", "2e", 0.151, 0.25, 0.7802], ["O", "2e", 0.299, 0.25, 0.2274], ["O", "2e", 0.799, 0.25, 0.5005]], "relaxed_in": "r²SCAN", "starting_structure": "a calculated one from the Alexandria database"}, "values": {"electronic_permittivity": 3.87, "refractive_index": 1.97, "principal_refractive_indices": [1.945, 1.97, 1.983], "birefringence": 0.038, "reflectance_below_the_gap": 0.106, "electronic_polarisability_Å3_per_formula_unit": 14.3, "electronic_permittivity_tensor": [[3.88, 0, -0.01], [0, 3.93, 0], [-0.01, 0, 3.79]], "born_charges_e": [{"site": "Ag", "mean": 0.56, "tensor": [[-0.02, 0, -0.03], [0, 0.03, 0], [-0.02, 0, 1.66]]}, {"site": "Ba", "mean": 2.76, "tensor": [[3.43, 0, 0.35], [0, 2.74, 0], [0.31, 0, 2.12]]}, {"site": "La", "mean": 3.94, "tensor": [[3.66, 0, -0.42], [0, 4.42, 0], [-0.4, 0, 3.72]]}, {"site": "O1", "mean": -2.31, "tensor": [[-2.02, 0, 0.18], [0, -2.47, 0], [-0.14, 0, -2.44]]}, {"site": "O2", "mean": -2.31, "tensor": [[-2.58, 0, -0.1], [0, -1.97, 0], [0.2, 0, -2.38]]}, {"site": "O3", "mean": -2.64, "tensor": [[-2.47, 0, 0.02], [0, -2.75, 0], [0.04, 0, -2.69]]}]}, "ground_state": {"method": "r²SCAN", "program": "dft", "energy_above_hull_meV_per_atom": 47, "magnetic_order": "none"}, "notes_on_the_results": {"notes": ["Those differ slightly, which adds to the error of any difference between the runs, and can by itself fail a check.", "The field's k-mesh was a little too coarse. So HSE06's response is corrected by two thirds of the change that r²SCAN shows from that mesh to a converged one, since HSE06's electronic permittivity changed by about that share in our tests. Uncorrected, the mean electronic permittivity is 3.81."]}, "run_times": {"this_property": ["HSE06 single point (12 atoms, 12 k-points): 8 s on 16 vCPUs (AMD EPYC).", "HSE06 DFPT permittivity and Born charges with their ground state (12 atoms, 12 k-points): 5.2 min on 16 vCPUs (AMD EPYC).", "r²SCAN DFPT permittivity and Born charges with their ground state (12 atoms, 12 k-points): 2.1 min on 4 vCPUs (Intel Xeon).", "r²SCAN DFPT permittivity and Born charges with their ground state (12 atoms, 36 k-points, further k-points of its own for the field's response): 15 s on 16 vCPUs (AMD EPYC).", "Together these used 97 vCPU-minutes."]}}